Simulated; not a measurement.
{"fragment": "Br", "formula": "Br", "covered_by": "C*, 13 in the cell, or 9.3 a nm²", "face": "Al₃Ta(110)", "about": "Part of a network of reactions for the thermal atomic layer deposition of Al3Ta on itself. The slab was cut from the crystal at rev-vdW-DF2's lattice (a = 3.846, c = 8.550 Å), and is 8.1 Å thick, with its lowest 57% of atoms held and Al outermost. In rev-vdW-DF2 it had the lowest surface energy of 23 endings of 9 low-index faces that aren't polar, each in its smallest cell, at chemical potentials midway between those of the film's equilibria with its two neighbouring solids. In rev-vdW-DF2's tests of this slab with Cl, CO and an adatom, a finer k-mesh than the energies' moved an energy of adsorption by up to 0.01 eV (0.7%), a wider cell (where the site was the same) by 0.01 eV (0.6%), and more held layers by 0.04 eV (2.3%), where the percentages are of those energies' mean size.", "method": "Plane-wave PAW DFT in our DFT code. rev-vdW-DF2 made the structures and vibrations, from starts that learned potentials proposed, and r²SCAN+rVV10, optB88-vdW and RPBE are single points on those structures. optB88-vdW is close kin to rev-vdW-DF2, so their agreement shows little. RPBE has no dispersion, so it binds large fragments too weakly, to the slab and to each other. A star marks what is adsorbed. Energies are electronic, with no zero-point energy unless they say so. PET-MAD ran with D3 dispersion. The slab is Al66Ta18, with its lowest 48 atoms held, in a cell of 1.40 nm² by 25 Å, with a dipole correction. Its k-mesh is 2×2 shifted for structures and 3×3 for energies, which are extrapolated from a Gaussian smearing of 0.2 eV. Each energy had a search for lower electronic states. rev-vdW-DF2's also tested for a magnet, and the other methods have spin only where it found one. In a bond or a structure the slab's atoms are marked (s) and the layer's (l), and z is from the slab's highest atom under the layer alone. Atoms count as bonded within 1.22 times the sum of their covalent radii plus 0.1 Å, and hollows of different stacking aren't told apart. Wavenumbers are with the slab held still, so by the reduced mass the stretch of a bond to one of its atoms is too low, by up to about half where that atom is much the lighter. The layer is held still too, so the stretch of a heavy atom's bond to one of its light atoms can be several times too low. The layer's copies are spectators, and whatever the equation names is added to them. Every structure has that same count, which stay whole on the slab but are arranged anew, and its energy is taken against the layer alone, as its own search arranged it, which needn't be the lowest way. What is added can squeeze the spectators into the rest of a small cell, which can cost more than on a wide face at this coverage. Only a metal atom that is added, bare or in a complex, may bond to spectators, and not if one of its ligands is their like. Any other bond to one counts as another species, and so as another step. Whether such a layer would form, or last at a process's temperature, isn't tested here.", "the_layer_alone_in_rev-vdW-DF2": {"copies_by_their_bonds": {"C to 4 Al and 1 Ta": 7, "C to 3 Al and 1 Ta": 4, "C to 5 Al and 2 Ta": 1, "C to 4 Al and 2 Ta": 1}, "copies_under_a_slab_atom": 6, "it_rebuilds_the_face": "It moves atoms of the slab by up to about 1.7 Å."}, "known_errors": ["Against 9 binding energies of H, O and small molecules on Ru, Rh and Ir, derived from measurements, the mean absolute error was 0.33 eV (29% of the mean size) in rev-vdW-DF2, 0.49 (43%) in r²SCAN+rVV10, 0.33 (29%) in optB88-vdW and 0.29 (25%) in RPBE. In rev-vdW-DF2, all of them were too strong. RPBE's error is mostly that of NH₃ and two alkanes, which it binds too weakly or not at all. In rev-vdW-DF2, 7 differences between them of over 0.2 eV (0.61 on average) were 25% off, and 100% had the right sign. So rev-vdW-DF2 missed our pass mark (0.2 eV and 25%, with differences under 50% off and 85% right in sign). Trends between faces are barely tested. No measured case had a halogen, a precursor or a large ligand, or was on Mo or a compound.", "That check is of clean faces. Among spectators only two values were checked, water's binding among O on Ru and CO's barrier to burning among O on Rh (with 0.44 of a layer, against the measured 0.5), and the mean absolute error was 0.18 eV (20% of the mean size) in rev-vdW-DF2, 0.33 (37%) in r²SCAN+rVV10, 0.18 (21%) in optB88-vdW and 0.27 (30%) in RPBE. These are too few for a pass.", "A lower arrangement may exist. A fragment that is no step's reactant has seldom had such a start.", "Of 161 random states and tops on covered faces, a search twice as long from another seed found one lower by over 0.1 eV for 29 (18%), by 1.12 eV at most, and only a higher one for 25. It found one for 1 of the 2 that had none.", "In 14 random cases with no spin in the narrower cells, VASP's r²SCAN+rVV10 gave the saddles' heights over their two ends within 0.008 eV of this program's on average (1.0% of their mean size), and 0.04 eV at worst."], "search": "The learned potential PET-MAD relaxed 118 starts, and then 64 changes to the lowest. Some were set aside, as two spectators came within bonding distance (51 starts); one of the slab's atoms left its site (9 starts); it bonded to a spectator (2 starts). Another learned potential relaxed the lowest again. DFT relaxed 5 of the proposed structures.", "reaction": "Br(g) → Br*", "its_energy_eV": {"covered": {"rev-vdW-DF2": -4.25, "r²SCAN+rVV10": -4.54, "optB88-vdW": -4.22, "RPBE": -3.81, "range": "0.73 eV, 17% of their mean size (0.32 eV without RPBE)", "signs": "agree"}, "clean": {"rev-vdW-DF2": -3.42, "r²SCAN+rVV10": -3.46, "optB88-vdW": -3.43, "RPBE": -3.04}}, "rise_from_the_clean_face_eV": {"rev-vdW-DF2": -0.83, "r²SCAN+rVV10": -1.08, "optB88-vdW": -0.79, "RPBE": -0.77, "range": "0.31 eV, 36% of their mean size (0.29 eV without RPBE)", "signs": "agree"}, "in_rev-vdW-DF2": {"bonded": "Br to 2 Al", "bonded_on_the_clean_face": "Br to 2 Al", "bonds_to_the_slab_Å": {"Br1–Al(s)": [2.49, 2.52]}, "bader_charge_e": "not given, as its basins were doubtful", "work_function_eV": {"the_layer_alone": 3.86, "with_it": 3.99}, "wavenumbers_cm-1": "55 91 160", "to_the_nearest_spectators_Å": ["Br1–C(l) 3.42", "Br1–C(l) 3.71", "Br1–C(l) 3.76"], "structure_Å": "Br1 0.00 0.00 0.94; Al(s) 1.81 0.31 -0.75; Al(s) -1.04 0.21 -1.35; C(l) 0.64 0.02 -2.42; C(l) 2.75 -1.38 -1.13; C(l) 2.22 2.22 -1.13"}, "notes_on_the_results": {"doubts": ["Br*, with the layer, moves an atom of the slab by about 1.76 Å, so it doesn't simply lie on the face as that was cut."]}, "run_times": ["a search for a fragment's layers with the learned potential PET-MAD (102 atoms): 2,537 s on 16 vCPUs (AMD EPYC).", "anneals by molecular dynamics, and relaxations with a learned potential, and not DFT (97 atoms): 112 s on one shared H100.", "relaxations with a learned potential, and not DFT, 2 runs (97 to 98 atoms): 1 to 2 s each on one shared H100.", "rev-vdW-DF2 relaxation of a slab in our DFT code, 10 runs (97 to 98 atoms): 91 to 288 s each on 16 vCPUs (AMD EPYC, Intel Xeon).", "rev-vdW-DF2 single point on a slab in our DFT code, with a search for lower electronic states, 5 runs (97 to 98 atoms): 45 to 713 s each on 16 vCPUs (AMD EPYC, Intel Xeon).", "a search for a fragment's poses with the learned potential PET-MAD (85 atoms): 47 s on 16 vCPUs (AMD EPYC).", "a search for a fragment's poses among spectators with the learned potential PET-MAD (98 atoms): 768 s on 16 vCPUs (AMD EPYC).", "r²SCAN+rVV10 single point on a slab in our DFT code, with a search for lower electronic states, 2 runs (97 to 98 atoms): 257 to 309 s each on 16 vCPUs (Intel Xeon).", "optB88-vdW single point on a slab in our DFT code, with a search for lower electronic states, 2 runs (97 to 98 atoms): 51 to 64 s each on 16 vCPUs (AMD EPYC, Intel Xeon).", "RPBE single point on a slab in our DFT code, with a search for lower electronic states, 2 runs (97 to 98 atoms): 43 to 86 s each on 16 vCPUs (AMD EPYC, Intel Xeon).", "rev-vdW-DF2 force constants of an adsorbate by finite differences in our DFT code (98 atoms): 82 s on 16 vCPUs (AMD EPYC)."]}